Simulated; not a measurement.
{"guest": "F", "face": "IrSi(011)", "about": "F on the face and between the atoms under it. That bears on whether it gathers at the face of a growing film of IrSi, or is buried in it. The face was cut from the crystal with a = 5.56, b = 3.29, c = 6.27 Å, with Si outermost.", "coverage": "8 F atoms in the cell, or 10.2 on each nm². One goes under the face while the others stay on their sites.", "method": "Plane-wave PAW DFT in VASP 6.6.1, with its usual datasets at 450 eV. rev-vdW-DF2 made the structures, from the proposals of the learned potential PET-MAD. RPBE, BEEF-vdW and r²SCAN+rVV10 are single points on those, with all lengths scaled to each one's own lattice. The face is an ideal one, in a small cell with no other defect, and energies are electronic unless they say otherwise. The slab is Ir32Si32, 10.3 Å thick with its lowest 20 atoms held, in a cell of 0.79 nm² by 24.1 Å. Its k-mesh is 3×3 for structures and 4×4 shifted for energies, which are extrapolated from a Gaussian smearing of 0.2 eV, and have a dipole correction. The slab's runs have no spin, and each state was tested for a magnet from one start in rev-vdW-DF2. Against rev-vdW-DF2's, lengths are +0.6% in RPBE, +0.3% in BEEF-vdW, -0.5% in r²SCAN+rVV10. A depth is measured from the surface that a ball of radius 4 Å traces as it rolls over the film's nuclei. An atom is on the face where that is negative, shallow down to 2.15 Å, and deep from there to 4.3 Å.", "search": "PET-MAD relaxed 64 layers on the lone atom's sites, and DFT 1 of them. The layer is the lowest whose atoms all stay apart and on the face. It was then lowered by 1 move of a single atom to a better site on the face. The atom that goes under is PET-MAD's most weakly bound, among those whose removal moves no other by over 0.9 Å, if there are any. PET-MAD relaxed 480 starts of that atom, on the face and under it, and found 1 minima that leave the other atoms on their sites. DFT relaxed the lowest few of each zone, and also started in up to three shallow holes where PET-MAD has no minimum. A zone's state is the lowest that ended there. Any structure in which whole planes of the film had slid was set aside, even if lower, since these values are for the unfaulted film.", "known_errors": ["Our check against measurements, mostly quoted ones, had only lone atoms in pure metals, with no halogen and only two on a lattice site. It added the interstitials' zero-point energies. For the deepest H's energy against the enthalpy of solution in the bulk, in 14 cases (H), rev-vdW-DF2 was off by a mean 0.11 eV (24% of their mean size), and by 21% in the changes between them, which met our mark. The first figure is 42% in RPBE, 52% in BEEF-vdW and 23% in r²SCAN+rVV10. For the face's state against the deepest, beside the enthalpy of segregation, in 15 cases (C, S, Si and H), rev-vdW-DF2 was off by a mean 0.29 eV (23% of their mean size), and by 56% in the changes between them, which missed our mark. The first figure is 25% in RPBE, 25% in BEEF-vdW and 30% in r²SCAN+rVV10. Those on a lattice site were off by 0.70 eV (50%) and 0.75 eV (79%), against measurements that we had marked beforehand as weak.", "In random samples, the differences between a case's states and tops moved by a mean 0.01 eV (1% of their mean size) and at most 0.10 eV, in 174 cases, with two more k-points each way in rev-vdW-DF2. Lone atoms' formation energies then moved by a mean 0.01 eV (1% of their mean size) and at most 0.14 eV, in 171 cases. The Bader charges' grid wasn't tested.", "Our DFT code, a second code with its own datasets, differed on the energies between states and tops by a mean 0.02 eV (1% of their mean size) and at most 0.14 eV, in 122 cases, and in r²SCAN+rVV10 by a mean 0.02 eV (1% of their mean size) and at most 0.15 eV, in 122 cases. It didn't repeat the formation energies.", "On lattice sites, a larger slab moved those differences in rev-vdW-DF2 by a mean 0.11 eV (13% of their mean size) and at most 0.53 eV, in 18 cases, and the formation energies by a mean 0.09 eV (5% of their mean size) and at most 0.59 eV, in 20 cases.", "Between the atoms, a larger slab moved those differences in rev-vdW-DF2 by a mean 0.08 eV (4% of their mean size) and at most 0.37 eV, in 9 cases, and the formation energies by a mean 0.05 eV (4% of their mean size) and at most 0.20 eV, in 9 cases.", "With three times the starts, on the same potential, 1 of 119 states and 1 of 15 tops were new or over 0.05 eV lower."], "states": {"on the face": {"mean_formation_energy_eV": {"from": "HF less ½ H2, in the gas", "rev-vdW-DF2": -0.91, "RPBE": -0.67, "BEEF-vdW": -0.91, "r²SCAN+rVV10": -1.05, "range": "0.38 eV, 43% of their mean size", "signs": "agree"}, "in_rev-vdW-DF2": {"depth_Å": -1.61, "height_over_the_clean_face's_outermost_atoms_Å": 2.06, "nearest_neighbours_Å": {"Si": [1.61]}, "nearest_other_guest_Å": 2.46, "bader_charge_e": -0.81, "largest_move_of_a_film_atom_Å": 0.91, "strain_energy_of_the_film_without_its_guests_on_the_structures_mesh_eV": 4.38, "wavenumbers_cm-1": "101 218 652", "it_and_its_neighbours_Å": "F 0.00 0.00 2.06; Si -0.01 -0.60 0.56; F -2.76 1.19 1.45; F 2.46 2.10 1.85; F -1.21 3.17 1.79; F 2.72 -3.14 1.36; F -2.90 -4.66 1.43; F 4.21 -1.15 1.82; F 0.10 -2.24 1.05"}}, "shallow": "No minimum was found that leaves the other atoms on their sites. DFT's starts there ended 1 with one of the film's atoms moved by over 1.5 Å and 1 with a further guest on another site. The lowest structure at that depth, with one of the film's atoms moved by over 1.5 Å, lies +1.64 eV from the state on the face, in rev-vdW-DF2 on the structures' mesh.", "deep": "No minimum was found that leaves the other atoms on their sites. DFT's starts there ended 1 with a further guest on another site. The lowest structure at that depth, with a further guest on another site, lies +3.00 eV from the state on the face, in rev-vdW-DF2 on the structures' mesh."}, "doubts": ["Some of these results are doubtful; see the notes after them."], "notes_on_the_results": {"doubts": ["The state on the face isn't the lowest that was found. A structure with a further guest on another site lies 0.39 eV lower, in rev-vdW-DF2 on the structures' mesh, and such structures weren't sought for themselves."]}, "run_times": ["rev-vdW-DF2 single points on a crystal at several volumes in VASP (8 atoms): 931 s on 16 vCPUs (AMD EPYC).", "RPBE single points on a crystal at several volumes in VASP (8 atoms): 225 s on 16 vCPUs (AMD EPYC).", "BEEF-vdW single points on a crystal at several volumes in VASP (8 atoms): 875 s on 16 vCPUs (AMD EPYC).", "r²SCAN+rVV10 single points on a crystal at several volumes in VASP (8 atoms): 589 s on 16 vCPUs (AMD EPYC).", "a search with the learned potential PET-MAD, 8 runs (64 to 72 atoms): 26 to 1,292 s each on 16 vCPUs (AMD EPYC, Intel Xeon).", "rev-vdW-DF2 relaxation of a slab in VASP, with the learned potential PET-MAD choosing the steps, 13 runs (64 to 72 atoms): 861 to 2,630 s each on 16 vCPUs (AMD EPYC, Intel Xeon).", "rev-vdW-DF2 single point on a slab in VASP, with Bader's charges by critic2, 3 runs (64 to 72 atoms): 502 to 775 s each on 16 vCPUs (AMD EPYC).", "RPBE, BEEF-vdW and r²SCAN+rVV10 single points on a slab in VASP, 2 runs (64 to 72 atoms): 1,729 to 4,085 s each on 16 vCPUs (AMD EPYC).", "rev-vdW-DF2 test for spin in VASP (64 atoms): 1,241 s on 16 vCPUs (AMD EPYC).", "rev-vdW-DF2 test for spin, force constants of a guest, and single point without it in VASP (72 atoms): 2,822 s on 16 vCPUs (AMD EPYC).", "rev-vdW-DF2 relaxation of a molecule, and its single points in four functionals, in VASP, 2 runs (2 atoms): 132 to 278 s each on 16 vCPUs (AMD EPYC, Intel Xeon)."]}